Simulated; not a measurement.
{"formula": "PbTiO3", "space_group": "P4mm", "property": "relaxed structure and ground state", "method": {"name": "rev-vdW-DF2", "program": "VASP 6.6.1", "in_general": "The crystal is relaxed with density functional theory in VASP, a plane-wave PAW code, using rev-vdW-DF2, a nonlocal van der Waals functional, with spin. DFT starts from a learned potential's guess (PET-MAD or PET-OMat) where that lies near the starting structure, and from the starting structure too where the guess goes far. A few collinear magnetic orders are tried wherever a moment survives, and the relaxation keeps the starting symmetry unless such an order lowers it. All this is at 0 K, for perfectly ordered crystals, without zero-point energy, spin–orbit coupling or a Hubbard U. VASP gives the energies, forces and stresses, and our own optimiser moves the atoms and the cell, with the stress corrected for the finite cutoff.", "caveats": ["Spin–orbit coupling, which is left out, may narrow this gap. In our tests on 186 insulators with lead, pooled over methods from PBE and r²SCAN to hybrids and G₀W₀, it took 0.3 eV off the gap in the median, and up to 1.4."]}, "structure": {"cell": {"a": 3.877, "c": 4.332}, "sites": [["Pb", "1a", 0, 0, 0], ["Ti", "1b", 0.5, 0.5, 0.4603], ["O", "1b", 0.5, 0.5, 0.8675], ["O", "2c", 0.5, 0, 0.3695]], "relaxed_in": "rev-vdW-DF2", "starting_structure": "a measured one from the Crystallography Open Database", "before_relaxation": {"space_group": "P4mm", "cell": {"a": 3.899, "c": 4.15}, "sites": [["Pb", "1a", 0, 0, 0], ["Ti", "1b", 0.5, 0.5, 0.4618], ["O", "1b", 0.5, 0.5, 0.887], ["O", "2c", 0.5, 0, 0.385]]}}, "values": {"volume_Å3_per_atom": 13.02, "density_g_per_cm3": 7.73, "formation_energy_eV_per_atom": -2.481, "band_gap_eV": 1.82, "least_direct_gap_eV": 2.52, "magnetic_order": "none"}, "measured": ["Measured at 298 K: a = 3.899 Å and c = 4.150 Å (Yoshiasa et al., Acta Crystallographica B, 2016; COD 2107521). The relaxed volume is 3.2% larger. In the measured cell, the relaxed fractional coordinates put every atom within 0.05 Å of its measured place."], "notes_on_the_results": {"notes": ["Relaxed PbTiO₃: space group P4mm, 5 atoms in the primitive cell, 13.02 Å³ per atom, 7.73 g/cm³", "Neighbours: Pb has 8 O (4 at 2.51 and 4 at 2.80 Å) [4 more O at 3.35 Å]. Ti has 5 O (1 at 1.76 and 4 at 1.98 Å) [TiO₅ square pyramid; 1 more O at 2.57 Å]. O1 has 1 Ti at 1.76 Å and 4 Pb at 2.80 Å. O2 has 2 Ti at 1.98 Å (157° apart) and 2 Pb at 2.51 Å. The shortest Pb–Ti distance is 3.39 Å, Pb–Pb 3.88 Å and Ti–Ti 3.88 Å.", "Formation energy: −2.481 eV per atom, from fcc Pb (space group Fm-3m), ω-Ti (space group P6/mmm; rev-vdW-DF2 puts this form 11 meV per atom lower than hcp Ti) and O₂ molecules.", "Magnetism: no moments survive from a start with parallel spins.", "Band gap (rev-vdW-DF2): 1.82 eV, indirect, from X to Z. The least direct gap is 2.52 eV, at Z. Spin–orbit coupling, which is left out, may narrow this gap. In our tests on 186 insulators with lead, pooled over methods from PBE and r²SCAN to hybrids and G₀W₀, it took 0.3 eV off the gap in the median, and up to 1.4."]}, "run_times": {"this_calculation": ["VASP, rev-vdW-DF2 single point, 2 runs (5 atoms): 36 s (64 k-points, spin-polarised, light settings) and 50 s (288 k-points) on 16 vCPUs (AMD EPYC).", "The learned potential PET-OMat, finite-difference Hessian to precondition DFT's relaxation (5 atoms): 8 s on 4 vCPUs (AMD EPYC).", "VASP, rev-vdW-DF2 relaxation (5 atoms, 64 k-points, 3 steps): 44 s on 16 vCPUs (AMD EPYC).", "VASP, rev-vdW-DF2 single point with band energies (5 atoms, 150 k-points, bands at 97 k-points): 50 s on 16 vCPUs (AMD EPYC).", "Together these used 49 vCPU-minutes."]}}